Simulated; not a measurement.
{"formula": "BaGe4O9", "space_group": "P321", "property": "surface energy and band edges", "of": {"face": "(0 1 -1 1)", "terminations": ["O, with 3 O at 0.61 Å, BaGe (out of BaGeO) at 1.23 Å, Ge at 1.54 Å, 2 O (out of 3 O) at 1.92 Å, GeO (out of GeO2) at 2.30 Å and BaGeO4 at 2.64 Å beneath it as cut", "O (out of GeO2), with O (out of 3 O) at 0.36 Å, Ge at 0.73 Å, O (out of BaGeO) at 1.05 Å, O at 1.40 Å, O at 1.54 Å, Ge at 1.63 Å, GeO at 1.88 Å, 3 O at 2.01 Å, Ge at 2.13 Å, O at 2.23 Å and BaGeO at 2.66 Å beneath it as cut"]}, "method": {"name": "r²SCAN on a slab", "program": "dft"}, "notes": ["The cut isn't flat, but goes round some atoms.", "The cut breaks 11.5 Ba–O (2.73 to 3.22 Å) and 6.9 Ge–O (1.87 to 1.90 Å) bonds per nm², for the two new faces together.", "The slab's two sides differ, so its energy and stress are their means, and any pair of numbers is in the order of the terminations.", "The slab is bare and stoichiometric. A learned potential (PET-OMat) chose its cut and starting positions, from which r²SCAN relaxed it, with its middle held.", "The remaining notes are on the crystal's structure and ground state.", "The gap in r²SCAN is typically 20 to 30% too narrow, by our tests."], "caution": "Some of these results are doubtful; see the notes after them.", "structure": {"cell": {"a": 11.65, "c": 4.755}, "sites": [["Ba", "3e", 0.332, 0, 0], ["Ge", "1a", 0, 0, 0], ["Ge", "2d", "1/3", "2/3", 0.101], ["Ge", "3f", 0.821, 0, 0.5], ["Ge", "6g", 0.1498, 0.6625, 0.5916], ["O", "3f", 0.5179, 0, 0.5], ["O", "6g", 0.0636, 0.1518, 0.2352], ["O", "6g", 0.1115, 0.7868, 0.6916], ["O", "6g", 0.182, 0.5884, 0.8752], ["O", "6g", 0.2502, 0.5137, 0.3256]], "relaxed_in": "r²SCAN", "starting_structure": "a calculated one from the Materials Project", "slab": {"atoms": 126, "thickness_A": 12.9, "surface_cell": {"a": 11.65, "b": 12.58, "gamma": 62.4}}}, "values": {"mean_surface_energy_J_per_m2": null, "ionisation_energy_eV": null, "electron_affinity_eV": null}, "ground_state": {"method": "r²SCAN", "program": "dft", "energy_above_hull_meV_per_atom": 0, "magnetic_order": "none"}, "notes_on_the_results": {"notes": ["More than 3.5 Å below the face, neighbouring atoms move 0.9 Å against each other as the slab relaxes, so it may no longer be a piece of this crystal. So its figures are unreliable, and none is given as a value."], "on_the_method": {"known_error": "None applies, since it gives no value."}}, "run_times": {"this_property": ["The learned potential PET-OMat, first guess at the structure, which DFT may not use (42 atoms): 12 s on 4 vCPUs (AMD EPYC).", "The learned potential PET-OMat, screening and relaxations of candidate slabs, 6 runs: from 2.6 min (at most 128 atoms, 1 face) to 8.7 min (at most 128 atoms, 9 faces) on 16 vCPUs, summing to 27 min.", "r²SCAN single point, 21 runs: from 59 s (84 atoms, 6 k-points, cell with vacuum) to 73 min (126 atoms, 25 k-points, cell with vacuum) on 16 vCPUs, summing to 5.2 h.", "r²SCAN single point, 5 runs (42 atoms): from 43 s (25 k-points) to 73 s (30 k-points) on 4 vCPUs (AMD EPYC), summing to 5.0 min.", "r²SCAN single point, 9 runs (cell with vacuum): from 13 min (126 atoms, 36 k-points) to 2.4 h (210 atoms, 25 k-points) on 32 vCPUs (AMD EPYC), summing to 11 h.", "r²SCAN relaxation in a fixed cell, 7 runs (cell with vacuum): from 5.7 min (84 atoms, 8 k-points, 6 steps) to 68 min (126 atoms, 12 k-points, 5 steps) on 16 vCPUs (AMD EPYC), summing to 4.5 h.", "r²SCAN relaxation in a fixed cell, 2 runs (cell with vacuum): 58 min (126 atoms, 4 k-points, 27 steps) and 4.0 h (210 atoms, 12 k-points, 10 steps) on 32 vCPUs (AMD EPYC).", "r²SCAN single point with band energies, 2 runs (126 atoms, 10 k-points, bands at 22 k-points, cell with vacuum): 25 to 37 min each on 16 vCPUs (Intel Xeon).", "r²SCAN single point with band energies, 2 runs (42 atoms, bands at 1 k-point): 49 s (16 k-points) and 69 s (20 k-points) on 4 vCPUs (Intel Xeon).", "r²SCAN single point with band energies (210 atoms, 25 k-points, bands at 14 k-points, cell with vacuum): 2.8 h on 32 vCPUs (AMD EPYC).", "HSE06 single point with band energies (42 atoms, 16 k-points, bands at 1 k-point): 2.8 min on 16 vCPUs (Intel Xeon).", "HSE06 single point, 2 runs (84 atoms, 6 k-points, cell with vacuum): 80 min to 2.0 h each on 16 vCPUs.", "HSE06 single point (126 atoms, 4 k-points, cell with vacuum): 7.5 h on 32 vCPUs (Intel Xeon).", "Together these used 1061 vCPU-hours.", "These runs were for 8 cuts of its faces together."]}}